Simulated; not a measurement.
{"formula": "K2FeCl2F2", "space_group": "C2/m", "property": "orbital make-up of the electronic states", "method": {"name": "r²SCAN+U (U = 2.5 eV on Fe), with Löwdin's projections of the states", "program": "our DFT code", "known_error": "In our tests on eleven compounds of Cr to Ni, VASP's U, which acts on other orbitals than our DFT code's, gave the d states 1 to 9 points more of the valence edge, in one made the lowest empty state another band's, and moved the d states' centre up by up to 0.4 eV and the anion's p down by up to 0.6 in the five where those were compared, while another choice of orbitals often changes a share by 10 to 60% of itself."}, "notes": ["Our DFT code projects the states on free atoms' orbitals, made orthogonal by Löwdin's method, and our own script averages over energy, so counts and shares are approximate.", "A shell's centre is the mean energy of the middle 80% of its filled states, over all its element's atoms, and its marks are the means around their 10% and 90% points. Its count includes its share of the bonds, so a formally empty shell has one too.", "What a shell has below the lowest energy that is counted, as in the 2s bands of N, O and F, is left out, so its count can be short.", "Energies are from the valence-band top, and states are counted down to −12 eV, or −17 for K 3p. A shell may have gaps between its marks, so its centre is a mean and needn't be a level. Weight in a distant band can pull a mark far out, and the centre too.", "The U lowers the filled states of the shell that it acts on and raises the empty ones, so these figures depend on its size.", "The shares of the highest filled and the lowest empty state are means over any states that are degenerate with them. Those within 0.3 eV can differ, since a flatter band nearby can outweigh that state.", "The rest of the states lies in shells that aren't named, such as most elements' outer s, or in no orbital, as between the atoms. At the lowest empty state it is so large that the named shells are a poor description. Most metals' empty p shells aren't projected on, so their neighbours' counts and shares take in part of that weight.", "The remaining notes are on the crystal's structure and ground state.", "In our tests on five chlorides and bromides, the gap in r²SCAN with a U was up to 1.5 eV too narrow. We have tested no fluoride, whose gap may be several eV too narrow.", "r²SCAN+U can choose the wrong magnetic order, or give one to a crystal that really has none."], "caution": "The crystal's structure or ground state is in some doubt; see the notes after the results.", "structure": {"cell": {"a": 12.4, "b": 3.874, "c": 7.106, "beta": 120.91}, "sites": [["K", "4i", 0.18, 0, 0.7128], ["Fe", "2a", 0, 0, 0], ["Cl", "4i", 0.4507, 0, 0.7152], ["F", "4i", 0.1722, 0, 0.0742]], "relaxed_in": "r²SCAN+U (U = 2.5 eV on Fe)", "starting_structure": "a calculated one from the Alexandria database"}, "values": {"filled_shells": {"K 3p": {"electrons_per_atom": 6.0, "centre_eV": -12.41, "lower_mark_eV": -12.5, "upper_mark_eV": -12.3}, "Fe 3d": {"electrons_per_atom": 6.2, "centre_eV": -3.12, "lower_mark_eV": -5.4, "upper_mark_eV": -0.2}, "Cl 3p": {"electrons_per_atom": 5.7, "centre_eV": -2.63, "lower_mark_eV": -4.2, "upper_mark_eV": -1.7}, "F 2p": {"electrons_per_atom": 5.7, "centre_eV": -3.92, "lower_mark_eV": -5.3, "upper_mark_eV": -2.6}}, "shares_within_0.3_eV_of_the_valence_band_top_percent": {"Fe 3d": 93, "Cl 3p": 5, "the rest": 1}, "shares_within_0.3_eV_of_the_conduction_band_bottom_percent": {"Fe 3d": 91, "F 2p": 3, "Cl 3p": 1, "the rest": 5}, "shares_of_the_highest_filled_state_percent": {"Fe 3d": 97, "Cl 3p": 2, "the rest": 1}, "shares_of_the_lowest_empty_state_percent": {"Fe 3d": 42, "Cl 3p": 4, "F 2p": 2, "the rest": 52}, "other_spins_edge_below_the_valence_band_top_eV": 0.89, "other_spins_edge_above_the_conduction_band_bottom_eV": 0.37, "top_and_bottom_have_opposite_spins": false}, "ground_state": {"method": "r²SCAN+U", "program": "our DFT code", "energy_above_hull_meV_per_atom": 0, "magnetic_order": "ferromagnetic", "kind_of_order_is_decided_in_this_method": false}, "notes_on_the_results": {"notes": ["The highest energy at which K 3p holds most of the states is −12.29 eV, and the next band begins 6.05 eV above that.", "The remaining notes are on the crystal's structure and ground state.", "The magnetic order is undecided, since the lowest states are too close to rank with confidence.", "The gap depends on the order: in r²SCAN+U and on the same k-points, another state, with opposed spins and no net moment, has a gap that is 0.09 eV wider.", "The electrons with a U may settle in several states, and this is the lowest that a search found in this cell."]}, "run_times": {"this_property": ["Our DFT code, r²SCAN+U single point with density of states (7 atoms, 8×8×8 k-mesh, 16×16×16 k-mesh for the density of states, spin-polarised): 1.8 min on 16 vCPUs (Intel Xeon)."]}}